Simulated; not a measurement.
{"formula": "C12H20BPSi", "space_group": "P2_1", "property": "orbital make-up of the electronic states", "method": {"name": "r²SCAN+rVV10, with Löwdin's projections of the states", "program": "our DFT code", "known_error": "In our tests on 61 crystals, our DFT code and VASP agreed within 0.05 eV on a centre and 1 point on a share nine times in ten, but another choice of orbitals often changes a share by 10 to 60% of itself, and typically moves a centre by 0.1 eV, or by 0.3 for an early metal's d and 0.7 for a metal's p."}, "notes": ["Our DFT code projects the states on free atoms' orbitals, made orthogonal by Löwdin's method, and our own script averages over energy, so counts and shares are approximate.", "A shell's centre is the mean energy of the middle 80% of its filled states, over all its element's atoms, and its marks are the means around their 10% and 90% points. Its count includes its share of the bonds, so a formally empty shell has one too.", "Energies are from the valence-band top, and states are counted down to −12 eV, or −17 for Si 3p, B 2p, C 2p and P 3p. A shell may have gaps between its marks, so its centre is a mean and needn't be a level. Weight in a distant band can pull a mark far out, and the centre too.", "The shares of the highest filled and the lowest empty state are means over any states that are degenerate with them. Those within 0.3 eV can differ, since a flatter band nearby can outweigh that state.", "The rest of the states lies in shells that aren't named, such as most elements' outer s, or in no orbital, as between the atoms.", "The remaining notes are on the crystal's structure and ground state.", "In a crystal of molecules, the gap in r²SCAN+rVV10 was typically 35 to 45% narrower than by G₀W₀ in our tests."], "values": {"filled_shells": {"Si 3p": {"electrons_per_atom": 2.0, "centre_eV": -3.85, "lower_mark_eV": null, "upper_mark_eV": -0.5}, "B 2p": {"electrons_per_atom": 2.8, "centre_eV": -1.33, "lower_mark_eV": -4.0, "upper_mark_eV": -0.7}, "C 2p": {"electrons_per_atom": 3.3, "centre_eV": -4.05, "lower_mark_eV": -9.4, "upper_mark_eV": -0.6}, "P 3p": {"electrons_per_atom": 2.7, "centre_eV": -4.1, "lower_mark_eV": null, "upper_mark_eV": -0.7}, "H 1s": {"electrons_per_atom": 0.7, "centre_eV": -4.39, "lower_mark_eV": -9.3, "upper_mark_eV": -1.1}}, "shares_within_0.3_eV_of_the_valence_band_top_percent": {"C 2p": 81, "H 1s": 8, "Si 3p": 4, "P 3p": 3, "B 2p": 1, "the rest": 2}, "shares_within_0.3_eV_of_the_conduction_band_bottom_percent": {"C 2p": 86, "Si 3p": 3, "H 1s": 1, "the rest": 9}, "shares_of_the_highest_filled_state_percent": {"C 2p": 78, "H 1s": 10, "Si 3p": 5, "P 3p": 3, "B 2p": 2, "the rest": 2}, "shares_of_the_lowest_empty_state_percent": {"C 2p": 85, "Si 3p": 2, "H 1s": 2, "the rest": 10}}, "structure": {"cell": {"a": 6.239, "b": 7.395, "c": 13.679, "beta": 97.56}, "sites": [["Si", "2a", 0.2116, 0.0017, 0.2065], ["B", "2a", 0.1797, 0.968, 0.5658], ["C", "2a", 0.0584, 0.9464, 0.0023], ["C", "2a", 0.0692, 0.4566, 0.6502], ["C", "2a", 0.0696, 0.5189, 0.7584], ["C", "2a", 0.0741, 0.9528, 0.9019], ["C", "2a", 0.2259, 0.0124, 0.0715], ["C", "2a", 0.2582, 0.0231, 0.8684], ["C", "2a", 0.3029, 0.1961, 0.3837], ["C", "2a", 0.3235, 0.787, 0.268], ["C", "2a", 0.3573, 0.8106, 0.3815], ["C", "2a", 0.3704, 0.1847, 0.2787], ["C", "2a", 0.4094, 0.0841, 0.0364], ["C", "2a", 0.4265, 0.0884, 0.9361], ["P", "2a", 0.1909, 0.9865, 0.4271], ["H", "2a", 0.0578, 0.4018, 0.1503], ["H", "2a", 0.0243, 0.054, 0.5842], ["H", "2a", 0.0862, 0.3891, 0.9735], ["H", "2a", 0.1056, 0.3123, 0.6464], ["H", "2a", 0.1223, 0.6601, 0.766], ["H", "2a", 0.1582, 0.8076, 0.5798], ["H", "2a", 0.1869, 0.4391, 0.807], ["H", "2a", 0.1899, 0.5292, 0.6143], ["H", "2a", 0.1793, 0.2996, 0.3875], ["H", "2a", 0.2101, 0.676, 0.2474], ["H", "2a", 0.27, 0.0256, 0.7898], ["H", "2a", 0.3239, 0.6849, 0.4187], ["H", "2a", 0.3493, 0.0239, 0.6083], ["H", "2a", 0.3527, 0.3177, 0.2436], ["H", "2a", 0.441, 0.2336, 0.4373], ["H", "2a", 0.477, 0.7482, 0.2437], ["H", "2a", 0.4285, 0.6433, 0.0885], ["H", "2a", 0.4585, 0.6383, 0.9122], ["H", "2a", 0.4572, 0.6531, 0.7158], ["H", "2a", 0.5254, 0.8455, 0.4073]], "relaxed_in": "r²SCAN+rVV10", "starting_structure": "a measured one from the Crystallography Open Database"}, "ground_state": {"method": "r²SCAN+rVV10", "program": "our DFT code", "energy_above_hull_meV_per_atom": 135, "magnetic_order": "none"}, "notes_on_the_results": {"notes": ["Part of Si 3p lies far down, among the s bands, which pull its lower mark down to −12.4 eV, so that isn't given as a value.", "Part of P 3p lies far down, among the s bands, which pull its lower mark down to −11.4 eV, so that isn't given as a value.", "The remaining notes are on the crystal's structure and ground state.", "Its volume ends 5% smaller than in the measured structure from which it began. The calculation leaves out thermal and zero-point expansion."]}, "run_times": {"this_property": ["Our DFT code, r²SCAN+rVV10 single point with density of states (70 atoms, 48 k-points, 288-point k-mesh for the density of states): 2.1 min on 16 vCPUs (AMD EPYC)."]}}